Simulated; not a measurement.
{"formula": "Zn2In2O5", "space_group": "R3m", "property": "band gap under pressure", "method": {"name": "r²SCAN, from cells of slightly less and more volume with the shape and atoms relaxed, at 0 K", "program": "dft", "known_error": "In our tests of r²SCAN on nine mostly stiff crystals without moments, the gap's dE/d ln V was on average 1.0 eV from the measured one and its dE/dP 7 meV per GPa, though a soft crystal's error per GPa can be many times that."}, "notes": ["The remaining notes are on the crystal's structure and ground state.", "The gap of an oxide of Zn, Cd, In or tetravalent Sn in r²SCAN is often half the real one."], "structure": {"cell": {"a": 3.433, "c": 34.108}, "sites": [["Zn", "3a", 0, 0, 0], ["Zn", "3a", 0, 0, 0.1592], ["In", "3a", 0, 0, 0.4132], ["In", "3a", 0, 0, 0.5793], ["O", "3a", 0, 0, 0.0805], ["O", "3a", 0, 0, 0.2165], ["O", "3a", 0, 0, 0.3495], ["O", "3a", 0, 0, 0.4772], ["O", "3a", 0, 0, 0.9429]], "relaxed_in": "r²SCAN", "starting_structure": "a calculated one from the Alexandria database"}, "values": {"gap_slope_with_pressure_meV_per_GPa": 19.2, "gap_slope_with_log_volume_eV": -2.94, "least_direct_gap_slope_with_log_volume_eV": -2.94, "hydrostatic_bulk_modulus_GPa": 153}, "ground_state": {"method": "r²SCAN", "program": "dft", "energy_above_hull_meV_per_atom": 94, "band_gap_eV": 1.31, "magnetic_order": "none"}, "notes_on_the_results": {"notes": ["With 2% less and more volume (steps of 0.02 in ln V), and the shape and atoms relaxed, the pressure changes by +3.19 and −2.92 GPa, which is a bulk modulus of 153 GPa. Each 1% of volume changes a by 0.28% and c by 0.43%.", "The r²SCAN gap changes by +58 meV when squeezed and by −60 meV when stretched, so dE/d ln V is −2.94 eV and dE/dP is 19.2 meV per GPa.", "The gap stays direct, so the least direct gap has nearly the same slope."]}, "run_times": {"this_property": ["r²SCAN relaxation in a fixed cell, 2 runs (9 atoms, 432 k-points): 17 s (3 steps) and 19 s (4 steps) on 4 vCPUs (Intel Xeon 6975P-C).", "r²SCAN relaxation in a fixed cell, 3 runs (9 atoms, 432 k-points): from 8 s (2 steps) to 11 s (4 steps) on 16 vCPUs, summing to 27 s.", "r²SCAN single point with band energies, 3 runs (9 atoms, 100 k-points): from 10 s (bands at 35 k-points) to 12 s (bands at 39 k-points) on 4 vCPUs (AMD EPYC), summing to 33 s.", "Together these used 12 vCPU-minutes."]}}